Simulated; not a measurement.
{"formula": "Na(CH4ON2)Cl·H2O", "space_group": "C2", "property": "spontaneous polarisation and its reversal", "method": {"name": "r²SCAN+rVV10, by the Berry phase along a path from a relaxed non-polar structure, at 0 K", "program": "The DFT code, with our own scripts for that structure, the path, the branch and the barrier", "known_error": "In our only test against measurement of a route that moves protons, the tilting of thiourea's molecules, the polarisation was 1.9 times the measured one, and in ice a route that passes them between molecules gave one opposite to the molecules' own dipoles."}, "notes": ["The polarisation by this route is the change from the reference, a non-polar structure halfway to the reversed crystal, on the one branch that the Berry phase follows over 8 points of a path from there to the crystal, which are interpolated and not relaxed. It is the charge that this route carries, and one that moves other atoms, or turns whole molecules, can give another size or the opposite sign.", "Protons move on this route. One that turns whole molecules or groups right over isn't tried, and may be far easier, with a polarisation of another size or the opposite sign.", "The reference was relaxed with its symmetry held, and is given with its own axes, origin and order of sites.", "The shifts of the crystal's sites run from the reference to the crystal, and are measured from the mean of the O atoms.", "The reference is the top of the path. Another route could be easier.", "The ideal field comes from the path's steepest slope of the energy against the polarisation, with the whole crystal turning over at once. Real crystals switch at far lower fields, by moving the walls between domains, if they don't break down first.", "Of six far references that were found, DFT was given only the one that a learned potential, PET-OMat, chose after relaxing each itself. No value here is the potential's.", "References were sought only in the crystal's primitive cell. An antipolar order that needs a larger cell wasn't tried, and could lie far lower, even below the crystal.", "The remaining notes are on the crystal's structure and ground state.", "The gap in r²SCAN+rVV10 is typically 20 to 30% too narrow, by our tests."], "caution": "Some of these results are doubtful; see the notes after them.", "values": {"spontaneous_polarisation_μC_per_cm2": null, "switching_barrier_upper_bound_meV_per_atom": 144, "polar_well_depth_upper_bound_meV_per_atom": 144, "ideal_switching_field_upper_bound_MV_per_cm": 277, "polarisation_by_this_route_μC_per_cm2": 14.6, "its_components_along_the_axes_μC_per_cm2": {"b": 14.6}, "quanta_between_branches_μC_per_cm2": {"b": 29.2}, "shifts_along_the_polarisation_Å": {"Na": 1.1, "C": 0.05, "O1": 0.34, "O2": -0.51, "O3": 0.08, "N1": -0.12, "N2": 0.22, "H1": 0.98, "H2": -1.12, "H3": -0.25, "H4": 0.24, "H5": -0.09, "H6": 0.02, "Cl": -0.34}, "reference_band_gap_eV": 4.53, "reference_energy_above_the_crystal_meV_per_atom": 144, "reference_structure": {"space_group": "I222", "cell": {"a": 3.834, "b": 7.461, "c": 19.041}, "sites": [["Na", "4g", 0, 0.1975, 0], ["C", "4i", 0, 0, 0.166], ["O", "2b", 0.5, 0, 0], ["O", "2d", 0, 0.5, 0], ["O", "4i", 0, 0, 0.0994], ["N", "8k", 0.1365, 0.1368, 0.7977], ["H", "4j", 0, 0.5, 0.0507], ["H", "4j", 0, 0.5, 0.4494], ["H", "8k", 0.1657, 0.127, 0.745], ["H", "8k", 0.2379, 0.2432, 0.824], ["Cl", "4i", 0, 0, 0.368]]}}, "structure": {"cell": {"a": 18.275, "b": 5.074, "c": 6.353, "beta": 109.27}, "sites": [["Na", "4c", 0, 0, 0.2379], ["C", "4c", 0.1622, 0.7943, 0.1704], ["O", "2a", 0, 0.3517, 0], ["O", "2b", 0, 0.6836, 0.5], ["O", "4c", 0.0895, 0.8001, 0.0839], ["N", "4c", 0.1976, 0.6233, 0.3338], ["N", "4c", 0.2073, 0.963, 0.105], ["H", "4c", 0.0433, 0.4763, 0.0413], ["H", "4c", 0.0441, 0.563, 0.5461], ["H", "4c", 0.165, 0.4971, 0.389], ["H", "4c", 0.1823, 0.0683, 0.9642], ["H", "4c", 0.2559, 0.6006, 0.3861], ["H", "4c", 0.2343, 0.4527, 0.8289], ["Cl", "4c", 0.117, 0.2161, 0.6066]], "relaxed_in": "r²SCAN+rVV10", "starting_structure": "a measured one from the Crystallography Open Database"}, "ground_state": {"method": "r²SCAN+rVV10", "program": "dft", "energy_above_hull_meV_per_atom": 20, "magnetic_order": "none"}, "notes_on_the_results": {"notes": ["The polarisation is given as this route's and not as the crystal's, since the route carries so little charge for its barrier that a field is unlikely to drive it.", "The path has a gap at every point that was calculated.", "The search went on to far references, which take a large shear, or a shift of over 1.2 Å for some atom or 0.56 Å as a root mean square, but any that DFT was given couldn't be relaxed, or changed too far as it relaxed.", "The remaining notes are on the crystal's structure and ground state.", "Its volume ends 6% smaller than in the measured structure from which it began. The calculation leaves out thermal and zero-point expansion."]}, "run_times": {"this_property": ["r²SCAN+rVV10 relaxation, 9 runs (26 atoms): from 8 s (40 k-points, 4 steps) to 48 s (36 k-points, 28 steps) on 16 vCPUs (AMD EPYC), summing to 2.5 min.", "r²SCAN+rVV10 single point with band energies (26 atoms, 36 k-points, bands at 61 k-points): 13 s on 16 vCPUs (AMD EPYC).", "r²SCAN+rVV10 single point with band energies (26 atoms, 36 k-points, bands at 4 k-points): 12 s on 4 vCPUs (AMD EPYC).", "r²SCAN+rVV10 single point with Berry-phase polarisation, 8 runs (26 atoms, 256 k-points): 36 to 53 s each on 16 vCPUs (AMD EPYC), summing to 5.9 min.", "The learned potential PET-OMat, screening of polarisation-switching paths (26 atoms, 6 paths): 82 s on 4 vCPUs (AMD EPYC).", "Together these used 2.4 vCPU-hours."]}}